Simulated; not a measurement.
{"formula": "VNiPd", "space_group": "C2/m", "property": "magnetic ground state among collinear orders", "method": {"name": "r²SCAN", "program": "dft", "known_error": "On metals of V to Ni other than oxides and halides in our tests, it told rightly whether a magnet has a net moment or is an antiferromagnet in 82 of 96, made strong magnets' net moments 14% too large on average, and gave moments to 13 of 22 that have no magnetic order. Its competing phases and elements may have used any of our builds. Put on one zero, their energies agreed within 0.13 meV per atom in nine of ten, but about one magnetic run in fifty ended in another state."}, "notes": ["The moments are spins alone, and a site's is that within a sphere whose radius is about 0.4 of its atom's shortest bond.", "Plain r²SCAN's moments in the antiferromagnetic metals that we tested were about right where the measured ones are large, but 1 to 2 μB too high where those are about 2 μB or less. Plain r²SCAN also gives moments, small or large, to many metals that have no magnetic order."], "caution": "Some of these results are doubtful; see the notes after them.", "values": {"magnetic_order": "antiferromagnetic", "kind_of_order_is_decided_in_this_method": true, "net_moment_μB_per_formula_unit": 0.0, "site_moments_μB": {"V": [0.73, -0.73], "Ni": [0.05, -0.05]}, "list_of_orders": [{"order": "the ground state's order (spins opposed in none of the V–V pairs at 2.52 Å, all at 2.88 Å and all at 3.57 Å)", "energy_meV_per_magnetic_atom": -17.4}, {"order": "spins opposed in none of the V–V pairs at 2.52 Å, all at 2.88 Å and none at 3.57 Å (0.6 μB on V)", "energy_meV_per_magnetic_atom": -10.3}, {"order": "parallel spins (0.4 μB on V)", "energy_meV_per_magnetic_atom": 0}, {"order": "spins opposed in all of the V–V pairs at 2.52 Å, none at 2.88 Å and none at 3.57 Å (0.5 μB on V)", "energy_meV_per_magnetic_atom": 5.7}]}, "structure": {"cell": {"a": 8.442, "b": 3.572, "c": 5.4, "beta": 109.79}, "sites": [["V", "4i", 0.0044, 0, 0.2689], ["Ni", "4i", 0.3414, 0, 0.4289], ["Pd", "4i", 0.3313, 0, 0.9021]], "relaxed_in": "r²SCAN", "starting_structure": "a calculated one from the Alexandria database"}, "ground_state": {"method": "r²SCAN", "program": "dft", "energy_above_hull_meV_per_atom": 50}, "notes_on_the_results": {"notes": ["By their coarse meshes of k-points, the list's energies can be several meV off.", "Spins are parallel out to 2.52 Å, and opposed in all of the V–V pairs at 2.88 Å and in all at 3.57 Å. The spins form (1 1 −1) layers 1.4 to 1.6 Å apart, two up and two down.", "This is the lowest state found from 20 collinear starts. The list's distances and energies, per V, are from rougher runs with fewer k-points, on one structure close to the final one. With the two compared states relaxed and with the full k-points, this state lies 10.6 meV per V below the state without moments. The list leaves out further states, from +6.7 up."]}}